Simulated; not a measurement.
{"formula": "Rb2TiI4Br2", "space_group": "C2/m", "property": "electric field gradients and quadrupole couplings", "method": {"name": "r²SCAN+rVV10", "program": "dft", "known_error": "In our tests on 74 crystals, 83 quadrupole couplings of various elements lay typically 10% from the measured ones, and within 25% four times in five, though small ones can be far off."}, "notes": ["The gradients are for atoms at rest. Vzz is the tensor's principal value of largest size. A coupling is the size of eQVzz/h, for the isotope's tabulated quadrupole moment Q (Stone, IAEA, INDC(NDS)-0833, 2021).", "Spin–orbit coupling is left out, which can move the gradients at and beside I. In our tests it moved some heavy elements' by next to nothing, and Bi's in Bi₂Se₃ by over half.", "The remaining notes are on the crystal's structure and ground state.", "The gap of a halide in r²SCAN+rVV10 is typically 25 to 35% too narrow, by our tests.", "With spin–orbit coupling a gap in r²SCAN+rVV10 is usually too narrow, so it needn't be nearer the real one than the gap without."], "values": {"sites": {"Rb": {"Vzz_1e21_V_per_m2": -0.64, "asymmetry": 0.14, "isotope": "87Rb", "quadrupole_coupling_size_MHz": 2.06, "highest_NQR_line_MHz": 1.03}, "Ti": {"Vzz_1e21_V_per_m2": -3.02, "asymmetry": 0.21, "isotope": "49Ti", "quadrupole_coupling_size_MHz": 18.0, "highest_NQR_line_MHz": 3.85}, "I": {"Vzz_1e21_V_per_m2": 31.4, "asymmetry": 0.25, "isotope": "127I", "quadrupole_coupling_size_MHz": 522, "highest_NQR_line_MHz": 155}, "Br": {"Vzz_1e21_V_per_m2": 17.3, "asymmetry": 0.25, "Vzz_axis": "towards a neighbouring Ti", "isotope": "79Br", "quadrupole_coupling_size_MHz": 129, "highest_NQR_line_MHz": 65.3}}}, "structure": {"cell": {"a": 12.873, "b": 7.915, "c": 6.491, "beta": 96.91}, "sites": [["Rb", "4i", 0.3451, 0, 0.7136], ["Ti", "2a", 0, 0, 0], ["I", "8j", 0.1008, 0.248, 0.7954], ["Br", "4i", 0.1465, 0, 0.2832]], "relaxed_in": "r²SCAN+rVV10", "starting_structure": "a calculated one from the Alexandria database"}, "ground_state": {"method": "r²SCAN+rVV10", "program": "dft", "energy_above_hull_meV_per_atom": 22, "magnetic_order": "none"}, "notes_on_the_results": {"notes": ["By Löwdin's projections, Br's p orbital along the axis of Vzz holds 1.71 electrons, and the two across it 1.86 each on average. These counts move charge from anions to cations, so they compare only between sites with like neighbours, and to about 0.03 electron. In our tests an imbalance of under 0.2 electron followed the gradient poorly."]}, "run_times": {"this_property": ["r²SCAN+rVV10 single point with electric field gradients (9 atoms, 135 k-points): 12 s on 16 vCPUs (Intel Xeon).", "r²SCAN+rVV10 single point (9 atoms, 135 k-points): 13 s on 16 vCPUs (Intel Xeon).", "Together these used 6.7 vCPU-minutes."]}}